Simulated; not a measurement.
{"formula": "Cs4Au2HI", "space_group": "Cmcm", "property": "orbital make-up of the electronic states", "method": {"name": "r²SCAN+rVV10, with Löwdin's projections of the states", "program": "our DFT code", "known_error": "In our tests on 61 crystals, our DFT code and VASP agreed within 0.05 eV on a centre and 1 point on a share nine times in ten, but another choice of orbitals often changes a share by 10 to 60% of itself, and typically moves a centre by 0.1 eV, or by 0.3 for an early metal's d and 0.7 for a metal's p."}, "notes": ["Our DFT code projects the states on free atoms' orbitals, made orthogonal by Löwdin's method, and our own script averages over energy, so counts and shares are approximate.", "A shell's centre is the mean energy of the middle 80% of its filled states, over all its element's atoms, and its marks are the means around their 10% and 90% points. Its count includes its share of the bonds, so a formally empty shell has one too.", "Energies are from the valence-band top, and states are counted down to −12 eV, or −17 for Cs 5p and I 5p. A shell may have gaps between its marks, so its centre is a mean and needn't be a level. Weight in a distant band can pull a mark far out, and the centre too.", "The shares of the highest filled and the lowest empty state are means over any states that are degenerate with them. Those within 0.3 eV can differ, since a flatter band nearby can outweigh that state.", "The empty d shell of Cs isn't projected on, so the other atoms' shares take in part of that weight.", "These states are calculated without spin–orbit coupling, which would split Au 5d, Cs 5p and I 5p.", "The remaining notes are on the crystal's structure and ground state.", "In our tests on compounds of Rh, Ir, Pd, Pt or Au with oxygen or a halogen, the gap in r²SCAN+rVV10 was typically 30 to 50% narrower than HSE06's, which may itself be too wide.", "With spin–orbit coupling a gap in r²SCAN+rVV10 is usually too narrow, so it needn't be nearer the real one than the gap without."], "caution": "Some of these results are doubtful; see the notes after them.", "values": {"filled_shells": {"Cs 5p": {"electrons_per_atom": 6.0, "centre_eV": -8.52, "lower_mark_eV": -9.2, "upper_mark_eV": -8.0}, "Au 5d": {"electrons_per_atom": 9.9, "centre_eV": -2.18, "lower_mark_eV": -2.4, "upper_mark_eV": -1.9}, "H 1s": {"electrons_per_atom": 1.6, "centre_eV": -0.25, "lower_mark_eV": -0.7, "upper_mark_eV": -0.1}, "I 5p": {"electrons_per_atom": 5.7, "centre_eV": -1.98, "lower_mark_eV": -2.4, "upper_mark_eV": -1.5}}, "shares_within_0.3_eV_of_the_valence_band_top_percent": {"H 1s": 75, "I 5p": 1, "Au 5d": 1, "the rest": 23}, "shares_within_0.3_eV_of_the_conduction_band_bottom_percent": {"I 5p": 3, "H 1s": 1, "the rest": 96}, "shares_of_the_highest_filled_state_percent": {"H 1s": 74, "I 5p": 2, "Au 5d": 1, "the rest": 24}, "shares_of_the_lowest_empty_state_percent": {"I 5p": 5, "H 1s": 1, "the rest": 94}}, "structure": {"cell": {"a": 5.847, "b": 17.66, "c": 12.131}, "sites": [["Cs", "4a", 0, 0, 0], ["Cs", "4c", 0, 0.5124, 0.25], ["Cs", "8f", 0, 0.2081, 0.5949], ["Au", "8f", 0, 0.393, 0.0125], ["H", "4c", 0, 0.9295, 0.25], ["I", "4c", 0, 0.1778, 0.25]], "relaxed_in": "r²SCAN+rVV10", "starting_structure": "a calculated one from the Alexandria database"}, "ground_state": {"method": "r²SCAN+rVV10", "program": "our DFT code", "energy_above_hull_meV_per_atom": 73, "magnetic_order": "none"}, "notes_on_the_results": {"notes": ["The highest energy at which Cs 5p holds most of the states is −7.83 eV, and the next band begins 5.25 eV above that.", "The rest of the states lies in shells that aren't named, such as most elements' outer s, or in no orbital, as between the atoms. At the conduction-band bottom it is so large that the named shells are a poor description. Most metals' empty p shells aren't projected on, so their neighbours' counts and shares take in part of that weight.", "The remaining notes are on the crystal's structure and ground state.", "The crystal's relaxation moved far from the starting structure."]}, "run_times": {"this_property": ["Our DFT code, r²SCAN+rVV10 single point with density of states (16 atoms, 75 k-points, 500-point k-mesh for the density of states): 2.4 min on 16 vCPUs (Intel Xeon)."]}}